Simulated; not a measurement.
{"formula": "Ag4ZnAl", "space_group": "Cmmm", "property": "Bader charges", "method": {"name": "r²SCAN, with Bader's analysis of the density", "program": "our DFT code", "known_error": "In our tests on over 100 crystals, our DFT code's and VASP's mean charges of an element differed by 0.01 e in the median, and by about 0.3 e at most, in perchlorates, where our DFT code's match a calculation with all the electrons."}, "notes": ["A Bader charge is not an oxidation state: in a salt it's usually smaller, and in an alloy it also counts how the atoms share the space.", "Our own script averages the atoms' charges, and gives any maximum of the density on a bond between two like atoms of a non-metal or metalloid to those atoms.", "Electrons between the atoms, as in an electride, count as an atom's unless the density has a maximum there."], "values": {"mean_charges_e": {"Ag": -0.4, "Zn": 0.34, "Al": 1.27}, "mean_basin_volumes_Å3": {"Ag": 18.6, "Zn": 12.9, "Al": 10.0}}, "structure": {"cell": {"a": 4.479, "b": 9.696, "c": 4.48}, "sites": [["Ag", "4i", 0, 0.3435, 0], ["Ag", "4j", 0, 0.1575, 0.5], ["Zn", "2a", 0, 0, 0], ["Al", "2c", 0.5, 0, 0.5]], "relaxed_in": "r²SCAN", "starting_structure": "a calculated one from the Alexandria database"}, "ground_state": {"method": "r²SCAN", "program": "our DFT code", "energy_above_hull_meV_per_atom": 21, "magnetic_order": "none"}, "run_times": {"this_property": ["Our DFT code, r²SCAN single point with Bader charges (6 atoms, 972 k-points): 25 s on 4 vCPUs (AMD EPYC)."]}}